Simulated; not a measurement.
{"formula": "La4VOSe6", "space_group": "P6_3mc", "property": "piezoelectric response", "method": {"name": "r²SCAN, from the Berry phases and stresses of strained cells, the Born charges and the vibrations at Γ, at 0 K, with those charges from Berry phases, and with the electronic permittivity in PBEsol+U (U = 2.4 eV on V), in its magnetic order and averaged over that order's domains", "program": "dft", "known_error": "In our tests of r²SCAN on three crystals like wurtzite, d₃₃ was 2 to 20% from the measured one, and a soft crystal's coefficients, or those whose electrons' and atoms' parts largely cancel, can be much further off; none of those tests was on a magnet."}, "notes": ["The coefficients are the independent ones of one structural domain, in Voigt's notation, with x along a and y in the plane of a and b. e is for a held strain, and d for a free crystal. Both change sign in the inverted crystal.", "The remaining notes are on the crystal's structure and ground state.", "r²SCAN can choose the wrong magnetic order, or give one to a crystal that really has none."], "caution": "Some of these results are doubtful; see the notes after them.", "structure": {"cell": {"a": 9.794, "c": 7.067}, "sites": [["La", "2b", "1/3", "2/3", 0], ["La", "6c", 0.1992, 0.8008, 0.4525], ["V", "2a", 0, 0, 0.3021], ["O", "2b", "1/3", "2/3", 0.335], ["Se", "6c", 0.1207, 0.8793, 0.0565], ["Se", "6c", 0.4704, 0.5296, 0.739]], "relaxed_in": "r²SCAN", "starting_structure": "a guess, made by putting other elements into another crystal's structure, and relaxing or resizing it with learned potentials"}, "values": {"largest_longitudinal_e_C_per_m2": 0.26, "largest_longitudinal_d_pC_per_N": 2.8, "largest_shear_d_pC_per_N": 6.1, "size_of_hydrostatic_d_pC_per_N": 1.6, "largest_longitudinal_g_mV_m_per_N": 14.8, "largest_thickness_coupling_k2_percent": 0.3, "largest_shear_thickness_coupling_k2_percent": 0.7, "largest_clamped_film_e31f_C_per_m2": 0.16, "largest_harvesting_figure_GPa": 0.13, "e_C_per_m2": {"e15": -0.21, "e31": -0.05, "e33": -0.24}, "d_pC_per_N": {"d15": -6.1, "d31": 0.3, "d33": -2.1}, "elastic_constants_GPa": {"C11": 112, "C12": 54.8, "C13": 44.1, "C33": 123, "C44": 34.3}}, "ground_state": {"method": "r²SCAN", "program": "dft", "energy_above_hull_meV_per_atom": 0, "magnetic_order": "antiferromagnetic"}, "notes_on_the_results": {"notes": ["Perturbation theory here doesn't take r²SCAN with spin, so the electronic permittivity, on which k² and g rest in part, is PBEsol+U's. HSE06 gave no electronic permittivity. One of its runs stopped before its end. So PBEsol stood in for HSE06, with a U of 2.4 eV on V. In our tests PBEsol+U's value was 8 to 34% above HSE06's in seven magnets, and 81% in one with a narrow gap, so it doesn't compare well with another crystal's in HSE06.", "The longitudinal e is largest in size along any direction 34° from c, at −0.26 C/m². Of that, +0.03 comes from the electrons with the atoms held, and −0.29 from the atoms' shifts, to which the vibration at 86 cm⁻¹ (61% Se, 19% V and 18% La, by kinetic energy) gives −0.23.", "A plate's most nearly longitudinal thickness vibration has a coupling k² of up to 0.3%, with the plate's normal along any direction 37° from c. Along it, the static permittivity with the cell held is 21.2, and the stiffness against stretching is 117 GPa. A shear thickness vibration's k² is up to 0.7%, with the normal along any direction normal to c. Its motion is along (x, y, z) = (0.00, 0.00, 1.00) if the normal lies along x, with an e of 0.21 C/m² in size and a stiffness at zero field of 34.3 GPa. The static permittivity along that normal is 22.0.", "In a film that its substrate holds in the plane, the transverse coefficient e₃₁,f, which is the charge on its faces for a stretch in the plane, is up to 0.16 C/m² in size, with the film's normal along any direction 54° from c. With that normal, e₃₁,f is +0.16 C/m² for a stretch along (x, y, z) = (−0.58, 0.00, 0.81) if the normal lies between x and z, against +0.06 for one across that. Of the +0.16, −0.02 comes from the electrons with the atoms held, and +0.18 from the atoms' shifts, to which the vibration at 55 cm⁻¹ (58% La and 37% Se, by kinetic energy) gives +0.21. The harvesting figure e₃₁,f²/ε is up to 0.13 GPa, with the normal along any direction 54° from c, where the film's relative permittivity is 21.6.", "In size, the largest longitudinal d is 2.8 pC/N, along any direction 44° from c. The largest voltage coefficient g of a plate with electrodes on its faces, which is d over the free crystal's permittivity, both along its normal, is 14.8 mV m/N, along any direction 42° from c. The largest shear coefficient of any cut is 6.1 pC/N in size, with the field along any direction normal to c, and the shear in a plane that contains the field. The hydrostatic coefficient, which is the polarisation that an equal pressure on all sides gives, is 1.6 pC/N in size. For a field along the polar axis, in whichever sense gives the larger result, the least of the three principal strain coefficients is −0.3 pC/N. That is no further from zero than its error of 0.8 pC/N, so its sign isn't settled.", "For comparison, the crystal was relaxed again and calculated wholly in PBEsol, with a U of 2.4 eV on V. Its volume there is 4.0% smaller. Its gap on the k-mesh is then 2.01 eV. That gives a largest longitudinal e of 0.29 C/m² and d of 3.2 pC/N. That relaxation, and any run in PBEsol with phonons or Berry phases, count in this record's times, but not in its values.", "The remaining notes are on the crystal's structure and ground state.", "Without a U, the gap in r²SCAN of a compound with moments on an open d shell can be several times too narrow."]}, "run_times": {"this_property": ["r²SCAN finite-difference Γ-point phonons with their ground state (48 atoms, 18 k-points, spin-polarised): 1.8 h on 16 vCPUs (Intel Xeon).", "r²SCAN single point with Berry-phase polarisation, 50 runs (48 atoms, spin-polarised): from 1.8 min to 6.3 min (both of those: 24 k-points) on 16 vCPUs (Intel Xeon), summing to 2.9 h.", "HSE06 single point (48 atoms, 4 k-points, spin-polarised): 7.6 min on 16 vCPUs (Intel Xeon).", "HSE06 DFPT permittivity and Born charges with their ground state, unfinished (48 atoms, 4 k-points, spin-polarised): 10 h on 32 vCPUs (Intel Xeon).", "PBEsol+U single point (48 atoms, 8 k-points, spin-polarised): 52 s on 4 vCPUs (AMD EPYC).", "PBEsol+U single point, 2 runs (48 atoms, spin-polarised): 64 s (40 k-points) and 99 s (36 k-points) on 16 vCPUs.", "PBEsol+U single point with band energies, 4 runs (48 atoms, spin-polarised): from 2.0 min (40 k-points, bands at 15 k-points) to 4.7 min (36 k-points, bands at 29 k-points) on 16 vCPUs, summing to 13 min.", "PBEsol+U DFPT permittivity and Born charges with their ground state (48 atoms, 18 k-points, further k-points of its own for the field's response, spin-polarised): 7.2 min on 16 vCPUs (Intel Xeon).", "PBEsol+U relaxation (48 atoms, 8 k-points, spin-polarised, 6 steps): 57 s on 16 vCPUs (AMD EPYC).", "PBEsol+U DFPT Γ-point phonons, permittivity and Born charges with their ground state (48 atoms, 18 k-points, further k-points of its own for the field's response, spin-polarised): 31 min on 16 vCPUs (Intel Xeon).", "PBEsol+U single point with Berry-phase polarisation, 7 runs (48 atoms, 24 k-points, spin-polarised): 67 to 95 s each on 16 vCPUs (Intel Xeon), summing to 9.7 min.", "Together these used 414 vCPU-hours."]}}